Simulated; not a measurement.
{"formula": "ThOSe", "space_group": "P4/nmm", "property": "point defect", "of": {"defect": "N on Se's site"}, "method": {"name": "r²SCAN supercell at one k-point, searched from several starting structures in PBEsol, corrected for its size, and set against HSE06's band edges", "program": "VASP 6.6.1, with our DFT code for the band edges and the permittivity, and pydefect 0.10.1 for the correction", "known_error": "Twenty-four acceptors' levels were 0.26 eV from measured ones on average, and mostly too deep, and localised holes were up to 0.8 eV too deep; formation energies were 0.5 eV off for Schottky and Frenkel pairs, nearly all in halides, and a like calculation of neutral oxygen vacancies was 0.8 eV off."}, "notes": ["Charges from +3 to −1 were calculated, in a supercell of 48 atoms whose images lie 10.7 Å apart. There, at one mean-value k-point, away from Γ, VASP relaxed 16 defect structures with PBEsol, and then, with r²SCAN, the best at each charge that the defect held. A relaxation stops, often at its first step in the second functional, once it is predicted to gain under 4 meV more in the first or 8 meV in the second, and that gain is counted. One that runs out of steps may have up to 50 meV left. The size correction (after Kumagai and Oba) uses a static permittivity of 22 to 26 by axis.", "N₂ and O₂ are taken as no richer than at 1000 K and 1 bar, and all else is at 0 K.", "The remaining notes are on the crystal's structure and ground state.", "The gap in r²SCAN is typically 20 to 30% too narrow, by our tests.", "With spin–orbit coupling a gap in r²SCAN is usually too narrow, so it needn't be nearer the real one than the gap without."], "caution": "Some of these results are doubtful; see the notes after them.", "values": {"host_band_gap_eV": 1.61, "stable_charges": [1, 0, -1], "transition_levels": [{"charges": "+1/0", "above_valence_band_eV": 0.28, "below_conduction_band_eV": 1.33}, {"charges": "0/-1", "above_valence_band_eV": 0.42, "below_conduction_band_eV": 1.19, "kind": "hole localised at the defect"}], "formation_energy_with_fermi_level_at_valence_band_top_eV": {"+3": 2.87, "+1": 2.86, "0": 3.14, "-1": 3.56}, "formation_energy_with_fermi_level_in_mid_gap_eV": 2.75, "growth_for_these_energies": {"favours_the_defect": "most", "chemical_potentials_from_elements_at_0_K_eV": {"N": -1.03, "Se": -1.53}, "in_equilibrium_with": ["N₂ gas at 1000 K and 1 bar", "solid ThO₂ from the Materials Project", "solid Th₂N₂Se from the Materials Project"]}, "unpaired_electrons": {"+1": 0, "0": 1, "-1": 0}, "capture_of_a_carrier": {"charge_before": 0, "captures": "electron", "zero_phonon_line_eV": 1.19, "relaxation_energy_eV": 0.71, "mean_phonon_energy_meV": 35, "huang_rhys_factor": 20.2, "classical_barrier_to_nonradiative_capture_eV": 0.08, "emission_peak_if_radiative_eV": 0.48, "emission_width_at_300_K_eV": 0.48}}, "structure": {"origin_choice": 2, "cell": {"a": 4.038, "c": 7.071}, "sites": [["Th", "2c", 0.25, 0.25, 0.1876], ["O", "2a", 0.75, 0.25, 0], ["Se", "2c", 0.25, 0.25, 0.6384]], "relaxed_in": "r²SCAN", "starting_structure": "a measured one from the Crystallography Open Database"}, "ground_state": {"method": "r²SCAN", "program": "our DFT code", "energy_above_hull_meV_per_atom": 0, "magnetic_order": "none"}, "notes_on_the_results": {"notes": ["Aligned by the mean electrostatic potential, HSE06's valence-band top lies 0.28 eV below r²SCAN's, and its conduction-band bottom 0.09 eV above r²SCAN's, whose gap is 1.24 eV with the supercell's settings. These values leave out spin–orbit coupling, which narrows the ground state's gap by 0.20 eV. Unless it is said below, a deep level stays put while those edges move, so its depth changes by that edge's shift.", "At the level (0/−1) the hole is localised on a single N (one with 5 Th neighbours). Its energy is taken from the orbital that it empties, in the distorted cell with that orbital filled, since r²SCAN would spread it out, and moves with the valence-band top from r²SCAN to HSE06.", "At a charge of −1, it has 3 Th at 2.26 to 3.30 Å, 4 O at 2.64 to 3.16 Å and 2 Se at 3.57 Å, where Se had 5 Th at 3.11 to 3.19 Å, 4 O at 3.26 Å and 4 Se at 3.46 Å (of which 2 Th are now 3.31 to 3.94 Å away and 2 Se are now 4.02 Å away), and lies 0.8 Å off the site. At a charge of +1, it has 3 Se at 1.92 to 3.35 Å, 2 Th at 2.39 to 2.72 Å and 2 O at 3.40 Å, where Se had 5 Th at 3.11 to 3.19 Å, 4 O at 3.26 Å and 4 Se at 3.46 Å (of which 3 Th are now 3.63 to 4.52 Å away, 2 O are now 4.21 Å away and 1 Se is now 4.11 Å away), and lies 1.3 Å off the site. At a charge of 0 the defect has the localised hole. 57% of its orbital is on one N, with 13% in all on two Th nearby. The N's 5 bonds to Th, of 2.26 to 3.31 Å, lengthen by between 0.00 and 0.16 Å.", "At a charge of +3 it or the atoms near it can rearrange, but the best such structure that was found misses being stable by 0.01 eV where it comes nearest: it has 4 Se at 1.98 to 3.64 Å and 1 Th at 2.46 Å, where Se had 5 Th at 3.11 to 3.19 Å, 4 O at 3.26 Å and 4 Se at 3.46 Å (of which 4 Th are now 3.35 to 4.41 Å away and 4 O are now 3.73 to 4.63 Å away), and lies 1.5 Å off the site.", "At a charge of 0 the defect can capture an electron from the conduction-band bottom, which frees 1.19 eV. The atoms then move, by 3.2 amu^½ Å in mass-weighted distance, and give 0.71 eV to phonons, so the emission peaks at 0.48 eV. Of that relaxation, 0.22 eV is the correction for the cell's size, mostly for the ions' polarisation beyond it. The motion and its forces are only those within the cell. By the forces that set off that motion, the phonons' mean energy is 35 meV, and so the Huang–Rhys factor is 20. That makes the band 0.37 eV wide at half its height in the cold, and 0.48 eV at 300 K. The two states' parabolas cross 0.08 eV up, which is the classical barrier to capture without light. Any error in HSE06's gap passes into these energies. Stiff modes rule the phonons' mean energy, so the Huang–Rhys factor is a lower bound. In our tests in GaN, this method's emission peaks were 0.15 to 0.9 eV too low.", "Much of the conduction-band bottom lies on Th, whose 5f levels r²SCAN misplaces, so the defect's levels are less sure than usual.", "These further numbers aren't settled. A state at a charge of +2 isn't counted, since this method can't put a further, loosely held hole on the same footing as the trapped first one. If it is counted, then by r²SCAN's own states, at +3, +2, +1 and −1, without the trapped one, (+2/+1) lies 0.29 eV above the valence-band top.", "The charge 0 is stable by only 0.07 eV, which is within this method's error, so it may not be stable at all. Only the nearest neighbours are listed, so longer bonds may be left out."]}, "run_times": {"this_property": ["Our DFT code, r²SCAN single point (6 atoms, 72 k-points): 6 s on 4 vCPUs (AMD EPYC).", "Our DFT code, HSE06 single point (6 atoms, 128 k-points): 35 s on 16 vCPUs (AMD EPYC).", "Our DFT code, r²SCAN single point with band energies (6 atoms, 144 k-points, bands at 4 k-points): 7 s on 4 vCPUs (AMD EPYC).", "Our DFT code, r²SCAN DFPT Γ-point phonons, permittivity and Born charges with their ground state (6 atoms, 192 k-points, further k-points of its own for the field's response): 34 s on 16 vCPUs (AMD EPYC).", "pydefect, finite-size charge corrections, 20 runs: 2 to 3 s each on 4 vCPUs, summing to 48 s.", "Its runs, timed or not, include those on the perfect crystal, and any on an element, but not those behind its hull of competing phases."]}}